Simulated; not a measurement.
{"material": "amorphous SiO₂/largely crystalline HfO₂ with an oxide layer of 50% Hg and 50% Ta", "family": "dipole layers between amorphous silica and largely crystalline hafnia", "design": {"dopant": "Hg", "codopant": "Ta", "share": 50}, "added_cations_1e14_per_cm2": {"Hg": 3.63, "Ta": 3.63}, "method": "Learned potentials made this structure. NEP89 quenched the two films, and PET-MAD relaxed them, and then, with every mass set to 25 u, melted the middle of the stack at 5000 K, held it at 3200 K for 4.5 ps, cooled it to 1400 K in 9 ps and then to 100 K, and relaxed it. r²SCAN at 500 eV (PAW, Γ point, dipole correction) then relaxed it for up to 12 steps, towards 0.12 eV/Å. Atoms tagged 0 stayed where the potentials put them, and those tagged 2 moved as one body. The undoped stacks' and crystalline oxides' values were calculated beforehand in the DFT code, with the same PAW files. A threshold shift is the vacuum step of a blank, which is the same stack with a layer of HfO₂, less this stack's.", "check_against_measurements": "This method missed its check: for six elements, differences between mean shifts were 0.32 V off, where 0.25 was allowed and predicting no change gives 0.44. That supports a large change's direction, and not its size. The other quantities are unchecked. No measured shift was compared for Hg.", "limits": "There is no silicon channel, gate metal or fixed charge, and the layer was put at the interface by hand. The potentials have no explicit long-range electrostatics. PET-MAD's energies favour large dipoles more than r²SCAN's do, so it probably exaggerates differences between layers. The slab's free faces can set its gap. The melt's height is fixed by an assumed volume for each oxide, which the added thickness mostly repeats.", "note": "This is one small glass. Its step scatters from glass to glass by 0.6 to 1.2 V, depending on the layer, so only the mean of many is a prediction. A state's shares are as the DFT code divides it among the atoms, and another division would give other shares.", "zero_of_the_shifts": "The blank only adds HfO₂ to HfO₂, which should shift nothing, yet its vacuum step lies 0.26 ± 0.05 V from that of the stack with no layer, for an unknown cause. So the zero of these shifts is unsure by about that much, and those from the blank were mostly more negative than the measured ones.", "left_out_of_the_mean_because": "the gap was under 0.2 eV", "r2SCAN": {"vacuum_step_hafnia_less_silica_eV": -3.215, "slab_gap_eV": 0.033, "highest_filled_state_shares": {"Si": 0.05, "O": 0.95, "Hf": 0.0, "Hg": 0.0, "Ta": 0.0}, "lowest_empty_state_shares": {"Si": 0.0, "O": 0.49, "Hf": 0.06, "Hg": 0.43, "Ta": 0.02}, "threshold_shift_V": 1.193, "largest_force_left_eV_per_angstrom": 0.299, "dopants": {"Hg": {"effective_coordination_number": 2.37, "oxygen_bond_angstrom": 2.098, "share_of_its_oxygens_on_Si": 0.22, "share_of_its_oxygens_on_Hf": 0.56}, "Ta": {"effective_coordination_number": 5.1, "oxygen_bond_angstrom": 1.942, "share_of_its_oxygens_on_Si": 0.1, "share_of_its_oxygens_on_Hf": 0.7}}, "Si_O_Si_bridges": 45, "oxygens_on_one_Si": 6, "O_O_bonds": 0}, "structure_from_the_learned_potentials": {"cell_angstrom": [10.5, 10.5, 29.0], "elements": "Si O O Si O O Si O O O O O O O O O O O Si Si O Si O O O O Si Si O O Si O O Si Si O Si O Si Si O O O O Si Si O O O O O O O Si Si O O O Si Si Si O O Si O O O Si O O O Si O Hf Hf O Hf O O O Hf O O Hf O O O O O O Hf Hf Hf O O O O Hf O Hf Hf O O Hf Hf O O Hf O Hf Hf O Hf O Hf O Hf O O O O O Hf O O Hf O O O Hf O O O O O O O O O O O Hf O Hf Hg Hg O O O O O O O Ta Ta O Ta Hg Ta O O O O O O Hg", "tags": "1101100101110010011011110110010001000101000001111001001000110110100010101112221221122122211212112222111212211222211211112211221211212112212211121111111111111111111111", "positions_angstrom": [[3.574, 9.527, 11.263], [3.587, 6.763, 9.562], [6.627, 9.704, 5.24], [0.19, 1.237, 11.523], [8.973, 8.798, 9.74], [6.718, 4.893, 7.434], [4.509, 2.993, 8.147], [5.877, 2.934, 9.021], [7.6, 8.615, 7.532], [1.497, 1.563, 12.466], [5.41, 5.797, 11.231], [9.756, 8.618, 12.171], [5.556, 5.339, 5.097], [1.045, 4.351, 5.758], [3.851, 9.728, 9.678], [8.348, 3.036, 8.098], [1.243, 9.675, 5.371], [7.507, 4.811, 9.97], [1.291, 5.981, 11.347], [0.204, 8.68, 6.148], [3.849, 0.502, 11.845], [7.846, 0.556, 12.709], [10.003, 3.488, 15.211], [0.839, 7.374, 10.605], [4.457, 6.346, 7.217], [9.355, 1.178, 12.44], [4.121, 6.724, 11.088], [7.862, 9.688, 6.317], [9.864, 2.401, 6.061], [1.134, 4.793, 10.258], [4.021, 10.445, 8.257], [7.293, 3.114, 5.649], [2.915, 6.08, 5.124], [1.239, 3.251, 9.736], [3.371, 5.82, 8.279], [4.822, 3.277, 6.568], [7.117, 3.914, 8.678], [0.428, 10.355, 10.682], [1.555, 5.878, 6.013], [7.032, 5.659, 11.27], [3.652, 4.265, 8.697], [3.831, 10.454, 5.137], [1.917, 5.953, 7.595], [3.85, 1.557, 8.346], [6.113, 4.17, 6.096], [3.021, 1.921, 11.929], [4.493, 8.226, 11.617], [0.445, 5.728, 12.739], [6.84, 1.806, 12.863], [1.891, 1.73, 5.99], [5.171, 9.845, 7.275], [2.609, 2.625, 10.481], [8.015, 0.734, 6.806], [0.844, 2.901, 6.494], [8.391, 8.595, 11.222], [9.223, 9.119, 5.639], [2.683, 10.059, 7.422], [0.941, 3.118, 8.108], [0.637, 8.848, 11.292], [9.149, 8.173, 8.259], [2.395, 0.167, 5.935], [2.844, 6.103, 11.888], [7.509, 9.923, 11.565], [8.362, 2.306, 6.627], [2.135, 9.065, 11.919], [4.749, 7.971, 5.218], [0.517, 7.113, 5.756], [4.431, 6.442, 5.603], [9.336, 6.621, 8.115], [0.293, 8.938, 7.755], [0.023, 2.427, 10.442], [5.069, 9.499, 5.676], [4.923, 9.166, 18.191], [6.577, 2.395, 19.739], [0.679, 8.964, 19.681], [3.586, 9.033, 22.084], [4.703, 7.285, 22.372], [6.068, 0.282, 23.845], [1.923, 0.148, 20.119], [3.584, 5.538, 22.084], [4.701, 0.284, 22.37], [2.83, 2.068, 19.006], [5.745, 3.158, 18.034], [7.367, 9.027, 23.473], [3.586, 2.036, 22.082], [10.122, 7.184, 20.199], [8.836, 5.531, 22.084], [6.112, 2.028, 21.886], [8.511, 0.278, 23.895], [5.97, 7.986, 15.952], [7.465, 7.404, 17.076], [2.118, 9.032, 23.477], [9.212, 5.406, 19.625], [3.262, 3.786, 23.896], [4.988, 3.69, 20.326], [1.943, 10.293, 17.377], [8.511, 3.776, 23.894], [4.7, 3.786, 22.37], [8.516, 7.28, 23.901], [7.363, 2.027, 23.471], [8.931, 0.445, 18.261], [1.823, 3.439, 16.839], [7.235, 0.35, 19.562], [2.115, 2.034, 23.472], [7.425, 3.974, 17.128], [0.819, 3.784, 23.846], [8.837, 9.027, 22.083], [1.009, 1.978, 19.819], [5.02, 7.262, 20.247], [9.955, 7.279, 22.375], [9.951, 3.779, 22.371], [0.866, 9.023, 21.893], [7.366, 5.528, 23.473], [7.454, 7.655, 19.107], [6.175, 9.034, 19.779], [3.267, 7.286, 23.903], [3.744, 3.068, 17.426], [7.412, 4.415, 19.784], [6.928, 3.554, 15.249], [4.722, 0.19, 20.242], [6.114, 9.026, 21.889], [6.074, 7.28, 23.846], [5.475, 9.897, 16.29], [10.002, 0.391, 20.174], [6.069, 3.782, 23.844], [2.115, 5.534, 23.476], [7.638, 7.175, 11.334], [0.862, 2.028, 21.888], [5.657, 0.962, 15.032], [9.115, 9.5, 15.379], [6.113, 5.529, 21.888], [1.779, 7.746, 16.063], [0.864, 5.528, 21.89], [10.248, 3.799, 20.188], [8.057, 2.39, 18.245], [3.261, 0.285, 23.895], [8.835, 2.027, 22.08], [2.512, 8.541, 19.041], [0.824, 7.279, 23.851], [0.82, 0.284, 23.846], [3.809, 5.047, 18.348], [5.527, 5.463, 19.479], [8.93, 5.344, 17.688], [9.951, 0.278, 22.371], [2.9, 6.59, 17.357], [1.099, 6.703, 14.408], [9.574, 0.796, 16.227], [7.561, 9.729, 17.003], [4.321, 3.251, 15.538], [4.324, 0.928, 17.378], [0.459, 9.355, 14.613], [8.879, 7.562, 15.743], [6.352, 5.685, 17.541], [2.016, 9.832, 15.603], [5.535, 2.567, 14.219], [4.045, 2.75, 12.888], [0.505, 2.278, 16.173], [8.891, 4.189, 13.65], [3.38, 10.417, 18.827], [7.318, 4.85, 12.625], [1.679, 1.209, 15.169], [3.778, 9.517, 15.178], [0.076, 1.886, 18.085], [9.987, 9.232, 18.124], [7.889, 10.149, 14.052], [4.367, 6.205, 14.635]]}, "structure_after_r2SCAN": {"cell_angstrom": [10.5, 10.5, 29.0], "elements": "Si O O Si O O Si O O O O O O O O O O O Si Si O Si O O O O Si Si O O Si O O Si Si O Si O Si Si O O O O Si Si O O O O O O O Si Si O O O Si Si Si O O Si O O O Si O O O Si O Hf Hf O Hf O O O Hf O O Hf O O O O O O Hf Hf Hf O O O O Hf O Hf Hf O O Hf Hf O O Hf O Hf Hf O Hf O Hf O Hf O O O O O Hf O O Hf O O O Hf O O O O O O O O O O O Hf O Hf Hg Hg O O O O O O O Ta Ta O Ta Hg Ta O O O O O O Hg", "tags": "1101100101110010011011110110010001000101000001111001001000110110100010101112221221122122211212112222111212211222211211112211221211212112212211121111111111111111111111", "positions_angstrom": [[3.402, 9.475, 11.212], [3.495, 6.745, 9.596], [6.627, 9.704, 5.24], [-0.042, 1.24, 11.45], [9.012, 8.669, 9.732], [6.718, 4.893, 7.434], [4.509, 2.993, 8.147], [5.878, 2.93, 9.021], [7.6, 8.615, 7.532], [1.238, 1.569, 12.428], [5.229, 5.733, 11.328], [9.456, 8.658, 12.192], [5.556, 5.339, 5.097], [1.045, 4.351, 5.758], [3.859, 9.722, 9.684], [8.348, 3.036, 8.098], [1.243, 9.675, 5.371], [7.408, 4.796, 10.019], [1.116, 5.889, 11.32], [0.204, 8.68, 6.148], [3.601, 0.432, 11.891], [7.595, 0.499, 12.476], [9.809, 3.032, 15.018], [0.529, 7.268, 10.693], [4.457, 6.346, 7.217], [9.102, 1.164, 12.371], [3.953, 6.688, 11.137], [7.862, 9.688, 6.317], [9.864, 2.401, 6.061], [1.075, 4.755, 10.195], [4.021, 10.445, 8.257], [7.293, 3.114, 5.649], [2.915, 6.08, 5.124], [1.114, 3.214, 9.706], [3.371, 5.82, 8.279], [4.822, 3.277, 6.568], [7.117, 3.914, 8.678], [0.162, 10.346, 10.662], [1.555, 5.878, 6.013], [6.858, 5.645, 11.277], [3.652, 4.265, 8.697], [3.831, 10.454, 5.137], [1.917, 5.953, 7.595], [3.85, 1.557, 8.346], [6.113, 4.17, 6.096], [2.777, 1.844, 11.894], [4.298, 8.19, 11.685], [0.248, 5.422, 12.649], [6.575, 1.76, 12.606], [1.891, 1.73, 5.99], [5.171, 9.845, 7.275], [2.447, 2.527, 10.444], [8.015, 0.734, 6.806], [0.844, 2.901, 6.494], [8.178, 8.567, 11.088], [9.223, 9.119, 5.639], [2.683, 10.059, 7.422], [0.941, 3.118, 8.108], [0.357, 8.809, 11.218], [9.15, 8.094, 8.19], [2.395, 0.167, 5.935], [2.643, 6.095, 11.921], [7.311, 9.944, 11.27], [8.362, 2.306, 6.627], [1.911, 9.024, 11.726], [4.749, 7.971, 5.218], [0.517, 7.113, 5.756], [4.431, 6.442, 5.603], [9.304, 6.556, 8.049], [0.293, 8.938, 7.755], [-0.162, 2.453, 10.4], [5.069, 9.499, 5.676], [4.78, 8.824, 17.796], [6.474, 1.942, 19.412], [0.526, 8.585, 19.392], [3.44, 8.616, 21.76], [4.558, 6.867, 22.048], [5.923, -0.136, 23.521], [1.785, -0.228, 19.792], [3.439, 5.121, 21.76], [4.556, -0.134, 22.046], [2.685, 1.712, 18.697], [5.674, 2.761, 17.71], [7.221, 8.61, 23.149], [3.44, 1.618, 21.758], [10.002, 6.794, 19.899], [8.691, 5.113, 21.76], [5.967, 1.61, 21.562], [8.365, -0.14, 23.571], [5.855, 7.47, 15.651], [7.547, 7.053, 16.806], [1.973, 8.614, 23.153], [9.138, 5.024, 19.364], [3.116, 3.368, 23.572], [4.901, 3.243, 20.006], [1.82, 9.878, 17.074], [8.365, 3.359, 23.57], [4.555, 3.369, 22.046], [8.37, 6.862, 23.577], [7.218, 1.61, 23.147], [8.816, -0.023, 17.867], [1.755, 2.979, 16.463], [7.079, -0.085, 19.133], [1.97, 1.616, 23.148], [7.398, 3.604, 16.918], [0.674, 3.367, 23.522], [8.692, 8.61, 21.76], [0.84, 1.578, 19.493], [4.887, 6.855, 19.903], [9.809, 6.862, 22.052], [9.805, 3.362, 22.047], [0.721, 8.605, 21.569], [7.22, 5.111, 23.149], [7.358, 7.382, 18.793], [5.982, 8.629, 19.456], [3.122, 6.869, 23.579], [3.634, 2.747, 17.172], [7.337, 4.014, 19.422], [6.847, 3.282, 15.051], [4.583, -0.208, 19.912], [5.969, 8.608, 21.565], [5.928, 6.862, 23.522], [5.357, 9.586, 15.944], [9.854, -0.018, 19.824], [5.924, 3.365, 23.52], [1.97, 5.117, 23.152], [7.374, 7.198, 11.274], [0.717, 1.61, 21.564], [5.282, 0.884, 14.834], [8.979, 9.137, 14.746], [5.968, 5.112, 21.564], [1.712, 7.369, 15.876], [0.718, 5.11, 21.566], [10.128, 3.377, 19.844], [7.998, 1.974, 17.953], [3.116, -0.132, 23.571], [8.69, 1.609, 21.756], [2.384, 8.15, 18.794], [0.679, 6.861, 23.528], [0.674, -0.134, 23.522], [3.704, 4.629, 18.142], [5.444, 5.034, 19.232], [8.834, 5.125, 17.411], [9.806, -0.139, 22.047], [2.771, 6.342, 17.384], [0.923, 6.309, 14.324], [9.514, 0.262, 15.842], [7.434, 9.286, 16.506], [4.291, 3.62, 15.334], [4.196, 0.597, 17.059], [0.425, 8.934, 14.284], [8.785, 7.24, 15.293], [6.299, 5.346, 17.301], [1.945, 9.384, 15.3], [5.38, 2.445, 13.972], [3.79, 2.704, 12.858], [0.416, 1.808, 15.839], [8.8, 3.988, 13.472], [3.232, 10.076, 18.496], [7.201, 4.918, 12.681], [1.628, 0.751, 14.859], [3.734, 9.088, 14.873], [-0.029, 1.416, 17.721], [9.79, 8.735, 17.844], [7.49, 10.056, 13.801], [4.836, 5.662, 15.269]]}, "run_times": ["melt and quench of 2 cells with the learned potential PET-MAD, 64 runs (166 atoms): 2,967 to 5,848 s each on 4 vCPUs (AMD EPYC, Intel Xeon).", "r²SCAN relaxation, 120 runs (166 atoms): 178 to 1,209 s each on 16 vCPUs (AMD EPYC, Intel Xeon).", "HSE06 single point, 3 runs (166 atoms): 631 to 930 s each on 16 vCPUs (AMD EPYC, Intel Xeon)."]}